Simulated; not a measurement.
{"formula": "C15H21BrO", "space_group": "P2_1", "property": "electric field gradients and quadrupole couplings", "method": {"name": "r²SCAN+rVV10", "program": "dft", "known_error": "In our tests on 74 crystals, 83 quadrupole couplings of various elements lay typically 10% from the measured ones, and within 25% four times in five, though small ones can be far off."}, "notes": ["The gradients are for atoms at rest. Vzz is the tensor's principal value of largest size. A coupling is the size of eQVzz/h, for the isotope's tabulated quadrupole moment Q (Stone, IAEA, INDC(NDS)-0833, 2021). A site's number counts its element's sites in the structure's order.", "Our tests had no ²H. Where water or a CH₃, NH₃ or NH₄ group turns, a measured coupling is an average, and can be far smaller.", "The remaining notes are on the crystal's structure and ground state.", "In a crystal of molecules, the gap in r²SCAN+rVV10 was typically 35 to 45% narrower than by G₀W₀ in our tests."], "caution": "Some of these results are doubtful; see the notes after them.", "structure": {"cell": {"a": 7.034, "b": 12.124, "c": 7.399, "beta": 91.98}, "sites": [["C", "2a", 0.0086, 0, 0.3136], ["C", "2a", 0.0331, 0.5436, 0.5021], ["C", "2a", 0.0518, 0.6722, 0.5204], ["C", "2a", 0.0908, 0.9956, 0.6481], ["C", "2a", 0.1142, 0.5527, 0.833], ["C", "2a", 0.2568, 0.5398, 0.4832], ["C", "2a", 0.2634, 0.6559, 0.571], ["C", "2a", 0.3027, 0.5908, 0.7561], ["C", "2a", 0.3221, 0.7244, 0.019], ["C", "2a", 0.3753, 0.4922, 0.6423], ["C", "2a", 0.4071, 0.2042, 0.1933], ["C", "2a", 0.4145, 0.7382, 0.5177], ["C", "2a", 0.4352, 0.6438, 0.9043], ["C", "2a", 0.4772, 0.2925, 0.3231], ["C", "2a", 0.4788, 0.0521, 0.9767], ["H", "2a", 0.0407, 0.2148, 0.3861], ["H", "2a", 0.0595, 0.0333, 0.7777], ["H", "2a", 0.0361, 0.7105, 0.3869], ["H", "2a", 0.033, 0.6222, 0.8852], ["H", "2a", 0.0692, 0.9065, 0.6588], ["H", "2a", 0.1354, 0.494, 0.9436], ["H", "2a", 0.2411, 0.0092, 0.6226], ["H", "2a", 0.2302, 0.6796, 0.1095], ["H", "2a", 0.2312, 0.7793, 0.9371], ["H", "2a", 0.2979, 0.5268, 0.3439], ["H", "2a", 0.3456, 0.4092, 0.6925], ["H", "2a", 0.3183, 0.1445, 0.2622], ["H", "2a", 0.3498, 0.8017, 0.4307], ["H", "2a", 0.3567, 0.3384, 0.3736], ["H", "2a", 0.3768, 0.0025, 0.0499], ["H", "2a", 0.4175, 0.7753, 0.1031], ["H", "2a", 0.405, 0.0875, 0.8584], ["H", "2a", 0.4107, 0.4969, 0.0699], ["H", "2a", 0.4333, 0.8514, 0.7466], ["H", "2a", 0.473, 0.9976, 0.3841], ["H", "2a", 0.4811, 0.1951, 0.5639], ["O", "2a", 0.1295, 0.931, 0.284], ["Br", "2a", 0.2181, 0.2722, 0.0168]], "relaxed_in": "r²SCAN+rVV10", "starting_structure": "a measured one from the Crystallography Open Database"}, "values": {"sites": {"C1": {"Vzz_1e21_V_per_m2": 5.48, "asymmetry": 0.17}, "C2": {"Vzz_1e21_V_per_m2": 0.63, "asymmetry": 0.65}, "C3": {"Vzz_1e21_V_per_m2": 0.86, "asymmetry": 0.81}, "C4": {"Vzz_1e21_V_per_m2": 0.48, "asymmetry": 0.34}, "C5": {"Vzz_1e21_V_per_m2": -0.6, "asymmetry": 0.79}, "C6": {"Vzz_1e21_V_per_m2": 0.85, "asymmetry": 0.4}, "C7": {"Vzz_1e21_V_per_m2": 0.37, "asymmetry": 0.28}, "C8": {"Vzz_1e21_V_per_m2": -0.24, "asymmetry": 0.99}, "C9": {"Vzz_1e21_V_per_m2": 0.68, "asymmetry": 0.56}, "C10": {"Vzz_1e21_V_per_m2": -0.63, "asymmetry": 0.22}, "C11": {"Vzz_1e21_V_per_m2": 4.98, "asymmetry": 0.03}, "C12": {"Vzz_1e21_V_per_m2": -0.85, "asymmetry": 0.44}, "C13": {"Vzz_1e21_V_per_m2": 0.52, "asymmetry": 0.72}, "C14": {"Vzz_1e21_V_per_m2": 0.76, "asymmetry": 0.84}, "C15": {"Vzz_1e21_V_per_m2": 0.68, "asymmetry": 0.1}, "H1": {"Vzz_1e21_V_per_m2": 2.73, "asymmetry": 0.02, "isotope": "2H", "quadrupole_coupling_size_MHz": 0.189, "highest_NQR_line_MHz": 0.143}, "H2": {"Vzz_1e21_V_per_m2": 2.8, "asymmetry": 0.03, "isotope": "2H", "quadrupole_coupling_size_MHz": 0.193, "highest_NQR_line_MHz": 0.146}, "H3": {"Vzz_1e21_V_per_m2": 2.73, "asymmetry": 0.02, "isotope": "2H", "quadrupole_coupling_size_MHz": 0.188, "highest_NQR_line_MHz": 0.142}, "H4": {"Vzz_1e21_V_per_m2": 2.65, "asymmetry": 0.02, "isotope": "2H", "quadrupole_coupling_size_MHz": 0.183, "highest_NQR_line_MHz": 0.138}, "H5": {"Vzz_1e21_V_per_m2": 2.8, "asymmetry": 0.03, "isotope": "2H", "quadrupole_coupling_size_MHz": 0.193, "highest_NQR_line_MHz": 0.147}, "H6": {"Vzz_1e21_V_per_m2": 2.74, "asymmetry": 0.03, "isotope": "2H", "quadrupole_coupling_size_MHz": 0.189, "highest_NQR_line_MHz": 0.143}, "H7": {"Vzz_1e21_V_per_m2": 2.81, "asymmetry": 0.03, "isotope": "2H", "quadrupole_coupling_size_MHz": 0.194, "highest_NQR_line_MHz": 0.147}, "H8": {"Vzz_1e21_V_per_m2": 2.83, "asymmetry": 0.02, "isotope": "2H", "quadrupole_coupling_size_MHz": 0.196, "highest_NQR_line_MHz": 0.148}, "H9": {"Vzz_1e21_V_per_m2": 2.8, "asymmetry": 0.02, "isotope": "2H", "quadrupole_coupling_size_MHz": 0.193, "highest_NQR_line_MHz": 0.146}, "H10": {"Vzz_1e21_V_per_m2": 2.78, "asymmetry": 0.03, "isotope": "2H", "quadrupole_coupling_size_MHz": 0.192, "highest_NQR_line_MHz": 0.146}, "H11": {"Vzz_1e21_V_per_m2": 2.71, "asymmetry": 0.01, "isotope": "2H", "quadrupole_coupling_size_MHz": 0.187, "highest_NQR_line_MHz": 0.141}, "H12": {"Vzz_1e21_V_per_m2": 2.7, "asymmetry": 0.03, "isotope": "2H", "quadrupole_coupling_size_MHz": 0.186, "highest_NQR_line_MHz": 0.141}, "H13": {"Vzz_1e21_V_per_m2": 2.65, "asymmetry": 0.03, "isotope": "2H", "quadrupole_coupling_size_MHz": 0.183, "highest_NQR_line_MHz": 0.139}, "H14": {"Vzz_1e21_V_per_m2": 2.77, "asymmetry": 0.02, "isotope": "2H", "quadrupole_coupling_size_MHz": 0.192, "highest_NQR_line_MHz": 0.145}, "H15": {"Vzz_1e21_V_per_m2": 2.7, "asymmetry": 0.04, "isotope": "2H", "quadrupole_coupling_size_MHz": 0.187, "highest_NQR_line_MHz": 0.142}, "H16": {"Vzz_1e21_V_per_m2": 2.8, "asymmetry": 0.02, "isotope": "2H", "quadrupole_coupling_size_MHz": 0.193, "highest_NQR_line_MHz": 0.146}, "H17": {"Vzz_1e21_V_per_m2": 2.83, "asymmetry": 0.03, "isotope": "2H", "quadrupole_coupling_size_MHz": 0.195, "highest_NQR_line_MHz": 0.148}, "H18": {"Vzz_1e21_V_per_m2": 2.81, "asymmetry": 0.03, "isotope": "2H", "quadrupole_coupling_size_MHz": 0.194, "highest_NQR_line_MHz": 0.147}, "H19": {"Vzz_1e21_V_per_m2": 2.74, "asymmetry": 0.02, "isotope": "2H", "quadrupole_coupling_size_MHz": 0.189, "highest_NQR_line_MHz": 0.143}, "H20": {"Vzz_1e21_V_per_m2": 2.75, "asymmetry": 0.01, "isotope": "2H", "quadrupole_coupling_size_MHz": 0.19, "highest_NQR_line_MHz": 0.143}, "H21": {"Vzz_1e21_V_per_m2": 2.69, "asymmetry": 0.04, "isotope": "2H", "quadrupole_coupling_size_MHz": 0.186, "highest_NQR_line_MHz": 0.141}, "O": {"Vzz_1e21_V_per_m2": -17.9, "asymmetry": 0.31, "isotope": "17O", "quadrupole_coupling_size_MHz": 11.1, "highest_NQR_line_MHz": 3.26}, "Br": {"Vzz_1e21_V_per_m2": 66.2, "asymmetry": 0.01, "Vzz_axis": "towards a neighbouring C", "isotope": "79Br", "quadrupole_coupling_size_MHz": 494, "highest_NQR_line_MHz": 247}}}, "ground_state": {"method": "r²SCAN+rVV10", "program": "dft", "energy_above_hull_meV_per_atom": 145, "magnetic_order": "none"}, "notes_on_the_results": {"notes": ["Among the atoms of Br, Vzz lies along 2 different directions.", "By Löwdin's projections, Br's p orbital along the axis of Vzz holds 1.28 electrons, and the two across it 1.95 each on average. These counts move charge from anions to cations, so they compare only between sites with like neighbours, and to about 0.03 electron. In our tests such counts followed large changes of a gradient, but not always those of about 10%.", "Where the asymmetry is near 1, Vzz's sign and axis say little.", "The remaining notes are on the crystal's structure and ground state.", "Its volume ends 7% smaller than in the measured structure from which it began. The calculation leaves out thermal and zero-point expansion."]}, "run_times": {"this_property": ["r²SCAN+rVV10 single point with electric field gradients (76 atoms, 72 k-points): 25 s on 16 vCPUs (AMD EPYC).", "r²SCAN+rVV10 single point (76 atoms, 72 k-points): 45 s on 16 vCPUs (AMD EPYC).", "Together these used 19 vCPU-minutes."]}}